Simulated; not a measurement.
{"formula": "Ag4TeF10", "space_group": "I4/m", "property": "electronic permittivity and Born charges", "method": {"name": "HSE06 perturbation theory, with the ions held, on the structure from r²SCAN, in its magnetic order", "program": "dft", "known_error": "In our tests of HSE06 on 15 magnetic insulators, beside four in which it gave no value or didn't finish, the electronic permittivity was typically 6% from the measured one, and no crystal's mean error was much over 10%, except in two compounds of Eu, whose values were 20 and 51% too high, but no tested crystal had a moment on a 4d or 5d metal."}, "notes": ["HSE06, or a U, can also open a gap in a crystal that is really a metal, and an insulator's response then doesn't apply to it.", "The indices and the reflectance, at normal incidence, hold well below the gap and above the vibrations, and the polarisability is by Clausius and Mossotti's relation. A single permittivity is a mean over directions, and the single index and the reflectance follow from the mean electronic permittivity. The principal indices are listed lowest first, and the birefringence is their spread.", "Tensors have x along a and y in the plane of a and b, and a Born tensor is that of the atom at its site's listed position, with a row for each direction of the field. An element's sites are numbered in the structure's order.", "The structure's stability wasn't tested in HSE06.", "The remaining notes are on the crystal's structure and ground state.", "Without a U, r²SCAN can turn an insulating oxide or halide with moments into a metal.", "r²SCAN can give a metal moments that are too large, or that the real one lacks, and can choose the wrong order."], "caution": "Some of these results are doubtful; see the notes after them.", "values": {"electronic_permittivity": 8.5, "refractive_index": 2.92, "principal_refractive_indices": [2.087, 3.252, 3.252], "birefringence": 1.166, "reflectance_below_the_gap": 0.239, "electronic_polarisability_Å3_per_formula_unit": 35.1, "electronic_permittivity_tensor": [[10.6, 0, 0], [0, 10.6, 0], [0, 0, 4.35]], "born_charges_e": [{"site": "Ag", "mean": 1.84, "tensor": [[1.64, -0.39, 0], [-0.18, 1.77, 0], [0, 0, 2.12]]}, {"site": "Te", "mean": 7.83, "tensor": [[8.43, 4.05, 0], [-4.05, 8.43, 0], [0, 0, 6.63]]}, {"site": "F1", "mean": 1.86, "tensor": [[3.58, -0.34, 0], [0.34, 3.58, 0], [0, 0, -1.58]]}, {"site": "F2", "mean": -2.37, "tensor": [[-3.35, 0.03, -2.98], [0.77, -2.25, -0.09], [-0.66, -0.54, -1.5]]}]}, "structure": {"cell": {"a": 8.69, "c": 5.447}, "sites": [["Ag", "8h", 0.1949, 0.411, 0], ["Te", "2a", 0, 0, 0], ["F", "4d", 0, 0.5, 0.25], ["F", "16i", 0.1163, 0.1689, 0.2338]], "relaxed_in": "r²SCAN", "starting_structure": "a calculated one from the Alexandria database"}, "ground_state": {"method": "r²SCAN", "program": "dft", "energy_above_hull_meV_per_atom": 107, "magnetic_order": "ferromagnetic", "kind_of_order_is_decided_in_this_method": false}, "notes_on_the_results": {"notes": ["Those differ slightly, which adds to the error of any difference between the runs, and can by itself fail a check.", "The field's first k-mesh was too coarse, so HSE06's response is from a finer one.", "The crystal has no gap in r²SCAN, and a separate run found one of 0.37 eV in HSE06. That gap is without spin–orbit coupling, which could narrow or close it.", "Where the gap without exact exchange is narrow or closed, as it is here, HSE06's electronic permittivity can be far off.", "In HSE06, a Born tensor on Te differs from its transpose by over 8 e, as in very few of our runs. So the electrons may be near an instability, and these values far off.", "The remaining notes are on the crystal's structure and ground state.", "The magnetic order is undecided, since the lowest states are too close to rank with confidence.", "The ground state's Fermi level lies about 0.2 eV below a gap of about 3.3 eV, with 2 holes between them for every 15 atoms."]}, "run_times": {"this_property": ["HSE06 single point (15 atoms, 45 k-points, spin-polarised): 34 s on 16 vCPUs (Intel Xeon).", "HSE06 DFPT permittivity and Born charges with their ground state (15 atoms, 45 k-points, spin-polarised): 45 min on 32 vCPUs (Intel Xeon).", "PBEsol+U single point, 4 runs (15 atoms, spin-polarised): from 8 s (45 k-points) to 10 s (32 k-points, light settings) on 4 vCPUs (Intel Xeon), summing to 35 s.", "PBEsol+U single point (15 atoms, 500 k-points, spin-polarised): 10 s on 16 vCPUs (AMD EPYC).", "PBEsol+U search for the lowest filling of the orbitals, 2 runs (15 atoms, 3×3×3 k-mesh, spin-polarised, light settings): 9 to 36 s each on 4 vCPUs (Intel Xeon).", "PBEsol+U single point with band energies, 3 runs (15 atoms, 500 k-points, spin-polarised): from 19 s (bands at 15 k-points) to 37 s (bands at 191 k-points) on 16 vCPUs (Intel Xeon), summing to 82 s.", "HSE06 DFPT permittivity and Born charges with their ground state (15 atoms, 192 k-points, further k-points of its own for the field's response, spin-polarised): 33 min on 32 vCPUs (Intel Xeon).", "Together these used 42 vCPU-hours."]}}